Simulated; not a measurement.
{"formula": "Sc2Rh5GaB2", "space_group": "P4/mbm", "property": "surface energy and work function", "of": {"face": "(1 1 0)", "terminations": ["2 Ga, with ScRh2 at 0.96 Å beneath it as cut", "ScRh2, with B at 0.68 Å beneath it as cut"]}, "method": {"name": "r²SCAN on a slab", "program": "dft", "known_error": "In our r²SCAN tests, work functions were 0.2 eV too low on average and up to 0.7 (37 faces of 16 crystals), and five elements' mean surface energies within 21% of measurement; compounds' are untested."}, "notes": ["The surface stress is rough: in our test on one face of a metal, it went from 0.8 to 1.9 N/m with the mesh and the thickness.", "The cut breaks 20.0 Rh–Ga (2.60 Å), 20.0 Sc–Rh (2.83 Å), 10.0 Rh–Rh (2.98 Å) and 5.0 Sc–B (2.63 Å) bonds per nm², for the two new faces together.", "The slab's two sides differ, so its energy and stress are their means, and any pair of numbers is in the order of the terminations.", "The slab is bare and stoichiometric. A learned potential (PET-OMat) chose its cut and starting positions, from which r²SCAN relaxed it, with its middle held. A reconstruction may have been missed, and no other thickness was tried."], "structure": {"cell": {"a": 9.256, "c": 3.06}, "sites": [["Sc", "4g", 0.1746, 0.6746, 0], ["Rh", "2c", 0, 0.5, 0.5], ["Rh", "8j", 0.0711, 0.2164, 0.5], ["Ga", "2a", 0, 0, 0], ["B", "4g", 0.3753, 0.8753, 0]], "relaxed_in": "r²SCAN", "starting_structure": "a measured one from the Crystallography Open Database", "slab": {"atoms": 40, "thickness_A": 13.1, "surface_cell": {"a": 3.06, "b": 13.09, "gamma": 90.0}}}, "values": {"mean_surface_energy_J_per_m2": 2.29, "work_function_eV": [4.0, 4.32], "mean_tensile_surface_stress_averaged_over_directions_N_per_m": 1.8, "outer_atoms_move_out_from_slab_middle_A": [{"Ga": -0.17}, {"Sc": -0.13, "Rh": -0.18}]}, "ground_state": {"method": "r²SCAN", "program": "dft", "energy_above_hull_meV_per_atom": 0, "magnetic_order": "none"}, "notes_on_the_results": {"notes": ["Another cut of this face gives 2.14 J/m²."]}, "run_times": {"this_property": ["The learned potential PET-OMat, first guess at the structure, which DFT may not use (20 atoms): 9 s on 4 vCPUs (AMD EPYC).", "The learned potential PET-OMat, screening and relaxations of candidate slabs, 3 runs (at most 112 atoms): from 47 s (1 face) to 2.6 min (9 faces) on 16 vCPUs (AMD EPYC), summing to 4.8 min.", "r²SCAN relaxation in a fixed cell, 5 runs (cell with vacuum): from 42 s (40 atoms, 36 k-points, 5 steps) to 2.6 min (60 atoms, 24 k-points, 6 steps) on 16 vCPUs (AMD EPYC), summing to 8.5 min.", "r²SCAN single point, 9 runs: from 23 s (20 atoms, 900 k-points) to 1.9 min (60 atoms, 54 k-points, cell with vacuum) on 16 vCPUs (AMD EPYC), summing to 9.8 min.", "Together these used 6.2 vCPU-hours.", "These runs were for 5 cuts of its faces together."]}}